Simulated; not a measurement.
{"property": "energy of a planar fault in a random alloy", "host": "InP", "host_structure": "zinc-blende", "alloy": "In(1−x)Ga(x)P at x = 0.25", "fault": "intrinsic stacking fault on (1 1 1)", "series": ["The intrinsic stacking fault on (1 1 1) in zinc-blende In(1−x)Ga(x)P"], "definition": "The energy is the excess over the same cell before it slips, for each unit of area. It's the mean over six planes, each slipped in turn in its three directions, with no atoms changing places, and so with no segregation. The alloy is taken as random, in the host's structure, and needn't be stable so.", "method": "r²SCAN, with plane waves and PAW, in a leaning periodic cell of 144 atoms with no vacuum, and one fault in its 20 Å. The cell is a special quasirandom one of our own making, with as many guests in each plane, annealed so that their pairs, and the changes in those on slipping, are near a random alloy's. Its volume and atoms were relaxed. After each slip the atoms and the cell's height relaxed again. The plane waves faded out smoothly about a cutoff of 360 eV, with Gaussian smearing of 0.02 eV, and energies are taken to zero width. It was relaxed on 2×2×1 k-points, and its energy is on 3×3×1. The DFT code's search for lower electronic states ran on each final structure, and included magnetic ones. HSE06 and PBEsol repeated every slip as single points on r²SCAN's structures, at 300 and 300 eV. The structures were scaled by 0.995 for PBEsol, which brings the pure host to that functional's own volume. HSE06 took the coarser mesh, and its energies add r²SCAN's change from that to the finer one. There is no spin–orbit coupling, and no vibration or temperature. r²SCAN took 3 such cells, from different seeds, and the energy is their mean. The other methods took the first alone, and add r²SCAN's change from that to the mean. The details below are the first's.", "known_errors": "The changes from the pure host missed their check against six measured alloys, of Cu, Ag, Ni and Ge. All fell, as measured, but five fell too far, and the median error was 91% (19 mJ/m²). In Cu that can take the energy below zero, where the measured ones stay positive. The one semiconductor was GeSi, whose measured change is within its own error. Real alloys needn't be random. Denser k-meshes moved three metallic alloys' energies by about 2 mJ/m² or less, which is up to a third of a small one. Six pure metals in this short cell were within 3 mJ/m² of their own records, which is 16% for Ag. Dilute cells from different seeds can be alike, and then understate the error.", "fault_energy_mJ_per_m2": {"r2SCAN": 23.6, "HSE06": 20.2, "PBEsol": 21.1}, "agreement": "The methods agree on the sign. They span 3.4, or 16% of their mean size.", "by_cell_r2SCAN_mJ_per_m2": [22.8, 23.7, 24.4], "by_slip_mJ_per_m2": {"r2SCAN": [21.5, 24.3, 25.2, 22.3, 23.1, 26.6, 18.3, 26.0, 21.1, 27.1, 25.1, 20.0, 24.1, 20.5, 21.4, 25.4, 14.4, 24.2], "HSE06": [18.2, 20.8, 21.5, 18.8, 19.6, 22.8, 15.2, 22.3, 17.8, 23.3, 21.6, 16.8, 20.7, 17.3, 18.2, 21.9, 11.6, 20.8], "PBEsol": [19.0, 21.8, 22.5, 19.7, 20.6, 23.9, 16.2, 23.5, 18.7, 24.2, 22.4, 17.6, 21.5, 18.1, 19.2, 22.9, 12.4, 21.6]}, "standard_deviation_of_single_slips_r2SCAN_mJ_per_m2": 3.2, "at_the_fault_r2SCAN": {"on_the_coarser_mesh_mJ_per_m2": 22.8, "expansion_along_the_normal_ang": 0.02, "bonds_across_a_plane": {"Ga–P": {"count": 9.0, "mean_ang": 2.391}, "In–P": {"count": 27.0, "mean_ang": 2.551}}}, "before_the_slip_r2SCAN": {"a_ang": 5.791, "a_over_the_host's": 0.9803, "bonds_in_the_cell": {"Ga–P": {"count": 72.0, "mean_ang": 2.394}, "In–P": {"count": 216.0, "mean_ang": 2.548}}, "mean_bader_charges_e": {"In": 0.97, "Ga": 0.93, "P": -0.96}, "cell_ang": [[12.284, -7.092, 0.0], [0.0, 14.184, 0.0], [0.0, 0.0, 20.06]], "atoms_ang": ["In 2.098 1.193 0.396", "In 4.042 4.790 0.420", "In 6.125 1.166 0.505", "In 8.144 4.732 0.436", "In 10.276 1.197 0.448", "In 0.066 11.783 0.434", "Ga 2.136 8.264 0.423", "Ga 4.106 -2.437 0.420", "Ga 6.046 8.281 0.374", "In 8.168 -2.408 0.399", "In 10.176 -5.896 0.402", "In 0.060 4.756 0.363", "P 2.201 1.268 2.947", "P 3.943 4.680 2.990", "P 6.140 1.339 3.073", "P 8.154 4.608 2.977", "P 10.101 1.261 2.984", "P 0.035 11.787 2.962", "P 2.052 8.133 2.836", "P 4.129 -2.371 2.786", "P 6.125 8.230 2.757", "P 8.234 -2.344 2.933", "P 10.253 -5.920 2.948", "P 0.103 4.794 2.923", "Ga 4.108 2.422 3.775", "In 6.074 5.874 3.723", "Ga 8.174 2.394 3.813", "In 10.224 5.851 3.788", "In -0.001 9.383 3.799", "In 2.105 -1.160 3.726", "In 4.090 9.432 3.705", "In 6.148 -1.144 3.755", "In 8.149 -4.736 3.758", "In 10.293 -1.137 3.798", "In 0.060 2.386 3.764", "Ga 2.029 5.913 3.737", "P 4.087 2.384 6.150", "P 6.099 5.950 6.257", "P 8.305 2.427 6.207", "P 10.234 5.757 6.328", "P -0.083 9.368 6.368", "P 2.067 -1.239 6.264", "P 4.187 9.540 6.269", "P 6.181 -1.304 6.299", "P 8.106 -4.661 6.316", "P 10.372 -1.108 6.343", "P -0.018 2.321 6.295", "P 1.929 6.023 6.141", "In 0.005 -0.075 7.141", "In 2.028 3.621 7.064", "In 4.124 -0.007 7.068", "In 6.169 3.549 7.046", "In 8.220 0.026 7.082", "Ga 10.262 3.503 7.108", "Ga 0.026 7.101 7.125", "In 2.025 10.572 7.168", "In 4.027 7.140 7.095", "Ga 6.144 -3.556 7.093", "In 8.193 7.093 7.105", "In 10.245 -3.507 7.151", "P 0.030 -0.168 9.683", "P 1.959 3.608 9.625", "P 4.072 -0.006 9.601", "P 6.105 3.586 9.591", "P 8.190 0.051 9.619", "P 10.321 3.585 9.517", "P 0.124 7.020 9.541", "P 1.918 10.507 9.727", "P 3.957 7.163 9.648", "P 6.143 -3.546 9.475", "P 8.204 7.131 9.629", "P 10.405 -3.462 9.696", "In 2.027 1.201 10.478", "In 4.043 4.767 10.523", "In 6.102 1.215 10.495", "In 8.207 4.734 10.449", "In 10.329 1.178 10.384", "Ga -0.014 11.748 10.410", "Ga 1.993 8.211 10.455", "In 4.046 -2.422 10.409", "In 6.103 8.280 10.449", "In 8.214 -2.360 10.407", "In 10.304 -5.897 10.469", "Ga 0.077 4.795 10.439", "P 2.158 1.267 13.021", "P 4.092 4.726 13.090", "P 5.973 1.272 13.038", "P 8.029 4.811 13.005", "P 10.195 1.196 12.927", "P -0.035 11.802 12.794", "P 2.037 8.094 12.854", "P 4.089 -2.443 12.947", "P 6.152 8.134 13.001", "P 8.176 -2.358 12.944", "P 10.293 -5.865 12.995", "P 0.161 4.832 12.850", "Ga 4.055 2.435 13.842", "Ga 6.057 5.902 13.823", "In 8.122 2.399 13.788", "In 10.202 5.909 13.767", "In 0.031 9.424 13.726", "In 2.030 -1.185 13.744", "In 4.063 9.338 13.778", "In 6.103 -1.161 13.799", "In 8.185 -4.738 13.840", "In 10.297 -1.203 13.772", "In 0.065 2.468 13.815", "Ga 2.109 5.883 13.781", "P 3.945 2.416 16.227", "P 6.027 5.993 16.223", "P 8.146 2.365 16.314", "P 10.227 5.945 16.303", "P 0.019 9.432 16.268", "P 2.016 -1.225 16.294", "P 4.098 9.290 16.325", "P 6.114 -1.215 16.325", "P 8.331 -4.639 16.380", "P 10.283 -1.291 16.335", "P 0.023 2.542 16.370", "P 2.162 5.866 16.218", "In 0.006 0.087 17.136", "Ga 2.049 3.613 17.055", "In 4.059 0.020 17.141", "In 6.046 3.587 17.093", "In 8.204 -0.037 17.139", "In 10.240 3.547 17.118", "In 0.081 7.046 17.130", "In 2.084 10.576 17.203", "Ga 4.071 7.053 17.111", "In 6.138 -3.608 17.186", "In 8.134 7.124 17.137", "Ga 10.295 -3.518 17.147", "P -0.004 0.000 19.672", "P 2.081 3.550 19.441", "P 4.115 -0.173 19.693", "P 6.081 3.536 19.637", "P 8.201 -0.003 19.672", "P 10.242 3.578 19.644", "P 0.160 7.195 19.681", "P 2.175 10.547 19.759", "P 4.084 7.185 19.560", "P 6.036 -3.624 19.735", "P 8.014 7.157 19.686", "P 10.259 -3.520 19.524"]}, "run_times": ["r²SCAN relaxation of the perfect crystal, in the DFT code (2 atoms): 7 s on 8 vCPUs (AMD EPYC).", "r²SCAN relaxation and single point of the perfect alloy, in the DFT code, 3 runs (144 atoms): 617 to 686 s each on 16 vCPUs (AMD EPYC, Intel Xeon).", "r²SCAN relaxation and single point of the alloy, slipped on one plane, in the DFT code, 54 runs (144 atoms): 284 to 1,650 s each on 16 vCPUs (AMD EPYC, AMD EPYC 9755, Intel Xeon).", "HSE06 single points on r²SCAN's structures, in the DFT code (144 atoms): 5,475 s on 32 vCPUs (Intel Xeon).", "PBEsol search for the perfect crystal's volume, in the DFT code (2 atoms): 4 s on 8 vCPUs (AMD EPYC).", "PBEsol single points on r²SCAN's structures, in the DFT code, 19 runs (144 atoms): 95 to 393 s each on 16 vCPUs (AMD EPYC, AMD EPYC 9755, Intel Xeon)."]}